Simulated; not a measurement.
{"material": "amorphous SiO₂/largely crystalline HfO₂ with an oxide layer of 75% Eu and 25% Rb", "family": "dipole layers between amorphous silica and largely crystalline hafnia", "design": {"dopant": "Rb", "codopant": "Eu", "share": 75}, "added_cations_1e14_per_cm2": {"Eu": 5.44, "Rb": 1.81}, "method": "Learned potentials made this structure. NEP89 quenched the two films, and PET-MAD relaxed them, and then, with every mass set to 25 u, melted the middle of the stack at 5000 K, held it at 3200 K for 4.5 ps, cooled it to 1400 K in 9 ps and then to 100 K, and relaxed it. r²SCAN in VASP at 420 eV (PAW, Γ point, dipole correction) then relaxed it for up to 12 steps, towards 0.12 eV/Å. Atoms tagged 0 stayed where the potentials put them, and those tagged 2 moved as one body. A threshold shift is the vacuum step of a blank, which is the same stack with a layer of HfO₂, less this stack's. The learned potential is poor for open 4f shells, so it melted Y in place of Eu, and only the DFT relaxation tells the two apart. There Eu is trivalent, with its 4f electrons held in the core, so their levels are left out of the gap. Our DFT code has no PAW file of Eu, Gd or Yb with 4f in the core, so VASP calculated these cells. The undoped ones are our DFT code's.", "check_against_measurements": "This method missed its check: for six elements, differences between mean shifts were 0.32 V off, where 0.25 was allowed and predicting no change gives 0.44. That supports a large change's direction, and not its size. The other quantities are unchecked. No measured shift was compared for Eu. No measured shift was compared for Rb.", "limits": "There is no silicon channel, gate metal or fixed charge, and the layer was put at the interface by hand. The potentials have no explicit long-range electrostatics. PET-MAD's energies favour large dipoles more than r²SCAN's do, so it probably exaggerates differences between layers. The slab's free faces can set its gap. The melt's height is fixed by an assumed volume for each oxide, which the added thickness mostly repeats.", "note": "This is one small glass. Its step scatters from glass to glass by 0.6 to 1.2 V, depending on the layer, so only the mean of many is a prediction. A state's shares are of its weight inside VASP's PAW spheres, and another division would give other shares.", "zero_of_the_shifts": "The blank only adds HfO₂ to HfO₂, which should shift nothing, yet its vacuum step lies 0.26 ± 0.05 V from that of the stack with no layer, for an unknown cause. So the zero of these shifts is unsure by about that much, and those from the blank were mostly more negative than the measured ones.", "threshold_shift_of_all_cells_V": {"mean": -0.809, "standard_error": 0.083, "cells": 127, "mean_from_the_stack_with_no_layer": -0.547}, "r2SCAN": {"vacuum_step_hafnia_less_silica_eV": -1.052, "slab_gap_eV": 4.216, "highest_filled_state_shares": {"O": 0.93, "Si": 0.0, "Hf": 0.04, "Eu": 0.02, "Rb": 0.0}, "lowest_empty_state_shares": {"O": 0.2, "Si": 0.04, "Hf": 0.26, "Eu": 0.5, "Rb": 0.01}, "threshold_shift_V": -0.317, "largest_force_left_eV_per_angstrom": 0.228, "dopants": {"Eu": {"effective_coordination_number": 5.06, "oxygen_bond_angstrom": 2.277, "share_of_its_oxygens_on_Si": 0.53, "share_of_its_oxygens_on_Hf": 0.63}, "Rb": {"effective_coordination_number": 6.47, "oxygen_bond_angstrom": 2.926, "share_of_its_oxygens_on_Si": 0.79, "share_of_its_oxygens_on_Hf": 0.5}}, "Si_O_Si_bridges": 40, "oxygens_on_one_Si": 17, "O_O_bonds": 0}, "structure_from_the_learned_potentials": {"cell_angstrom": [10.5, 10.5, 29.0], "elements": "O O Si O O O O Si Si O O Si O O O Si O O Si Si Si O O Si O O O Si O O Si Si O O O O O Si Si O O O Si Si O O Si O O Si O O O O O O O O O Si O Si Si O O O O Si Si O O Si Hf O O O Hf Hf O O O Hf O Hf O Hf Hf O O Hf Hf O O O O Hf O O O O Hf Hf O Hf Hf O O O O O O O O O Hf Hf Hf Hf O O O O O Hf O O Hf O O O O Hf O O O Hf Hf O O O Hf O O O O O O Eu Rb O Rb Eu O Eu O Eu O O O Eu O Eu", "tags": "100010111010110001101101111100110011101101010001000101011110010100001000112212121111212222222122211212122112112211121222122111111112122211221221111111111111111111", "positions_angstrom": [[1.299, 2.262, 12.654], [0.514, 7.755, 7.891], [7.578, 5.099, 5.93], [5.448, 2.96, 7.284], [10.008, 0.522, 11.576], [6.96, 9.418, 5.712], [1.376, 7.428, 14.138], [0.991, 3.831, 13.077], [3.112, 0.256, 9.496], [1.35, 4.02, 5.345], [3.708, 6.349, 15.051], [0.034, 3.964, 6.33], [1.968, 0.791, 10.575], [3.842, 5.861, 11.335], [3.249, 5.728, 5.576], [6.077, 6.374, 8.183], [7.47, 6.648, 5.356], [10.202, 6.261, 9.936], [1.06, 0.784, 11.915], [3.808, 7.034, 6.34], [8.762, 3.057, 14.22], [10.17, 3.864, 14.007], [5.039, 7.69, 5.511], [2.513, 10.207, 16.657], [8.836, 6.021, 16.36], [2.991, 0.364, 18.119], [7.425, 1.927, 10.013], [4.924, 4.891, 10.693], [6.71, 7.757, 7.616], [0.316, 5.029, 7.521], [7.894, 0.664, 9.171], [8.799, 9.925, 11.681], [4.504, 6.445, 7.714], [2.979, 3.756, 7.417], [2.881, 0.887, 15.591], [4.222, 9.972, 10.33], [2.093, 4.65, 13.976], [4.164, 3.02, 8.241], [1.877, 8.386, 12.876], [7.717, 10.427, 12.835], [4.05, 3.232, 5.093], [1.965, 6.01, 9.393], [5.555, 2.891, 5.678], [2.14, 6.069, 14.838], [9.461, 0.794, 8.524], [3.743, 1.508, 8.649], [9.966, 0.881, 6.994], [8.052, 9.905, 10.224], [0.534, 10.145, 6.682], [2.902, 4.169, 5.825], [2.411, 9.718, 8.421], [5.937, 6.076, 9.794], [6.595, 4.036, 5.165], [5.728, 3.981, 11.734], [0.008, 2.388, 6.718], [8.696, 7.804, 18.172], [6.276, 5.885, 16.176], [0.873, 4.8, 11.75], [9.142, 8.452, 12.245], [0.559, 6.25, 8.532], [9.084, 4.483, 5.764], [7.691, 5.548, 15.356], [1.488, 8.949, 7.335], [4.41, 3.889, 9.544], [8.576, 0.774, 6.184], [6.12, 1.372, 5.502], [6.996, 5.216, 7.465], [7.029, 0.372, 6.438], [1.142, 6.106, 10.823], [2.605, 8.134, 6.449], [6.599, 0.377, 8.063], [6.583, 7.89, 5.992], [4.826, 7.427, 16.297], [5.9, 7.898, 18.196], [6.632, 5.63, 23.899], [1.713, 0.382, 22.093], [4.331, 3.957, 19.758], [2.824, 9.129, 22.375], [3.544, 6.829, 17.888], [9.489, 3.881, 21.895], [1.419, 9.974, 12.891], [7.496, 0.313, 15.067], [8.886, 1.689, 15.07], [9.7, 3.923, 19.693], [4.189, 2.132, 23.863], [1.715, 5.65, 18.311], [0.237, 0.379, 23.48], [4.243, 0.383, 21.899], [9.438, 2.132, 23.854], [2.826, 2.132, 22.384], [8.073, 5.63, 22.371], [9.436, 5.635, 23.85], [6.633, 9.125, 23.9], [3.127, 2.146, 20.217], [1.38, 2.13, 23.907], [5.488, 0.376, 23.484], [4.24, 3.879, 21.9], [3.602, 9.072, 20.158], [3.478, 8.549, 12.931], [6.959, 3.878, 22.092], [4.388, 7.223, 19.646], [5.487, 7.377, 23.477], [8.19, 2.835, 12.76], [5.487, 3.878, 23.485], [8.075, 2.129, 22.377], [8.31, 9.161, 20.251], [3.158, 4.007, 18.136], [1.71, 3.88, 22.094], [3.06, 5.7, 20.195], [1.0, 9.724, 16.669], [9.487, 7.379, 21.888], [6.96, 0.378, 22.09], [8.436, 5.677, 20.17], [5.456, 2.482, 19.013], [9.901, 0.297, 19.943], [0.235, 3.88, 23.483], [7.389, 9.374, 18.381], [2.824, 5.632, 22.377], [1.379, 5.632, 23.901], [9.491, 0.384, 21.892], [0.425, 5.596, 19.982], [4.238, 7.377, 21.893], [6.632, 2.126, 23.903], [7.298, 1.916, 18.514], [8.276, 2.073, 20.275], [0.344, 2.063, 19.751], [4.24, 0.426, 19.75], [8.817, 0.387, 18.274], [6.773, 0.478, 16.937], [8.537, 9.086, 15.233], [5.597, 5.514, 19.555], [0.235, 7.379, 23.475], [0.468, 9.199, 20.109], [1.706, 7.38, 22.083], [4.19, 9.128, 23.85], [8.073, 9.129, 22.369], [7.534, 8.179, 13.508], [5.907, 8.703, 14.963], [6.958, 7.379, 22.082], [1.381, 9.127, 23.9], [9.961, 7.479, 19.818], [9.439, 9.13, 23.845], [4.188, 5.632, 23.855], [5.813, 1.096, 14.082], [0.729, 7.374, 18.244], [6.139, 0.047, 19.423], [8.143, 3.713, 18.26], [4.525, 7.925, 11.033], [4.639, 3.58, 15.057], [7.774, 6.272, 13.929], [8.223, 5.218, 11.352], [4.255, 10.126, 14.337], [0.473, 4.014, 18.054], [10.284, 7.866, 16.347], [1.327, 5.981, 16.21], [1.824, 2.32, 18.209], [7.696, 3.945, 15.1], [3.59, 9.044, 16.214], [1.496, 7.524, 11.545], [6.528, 1.939, 11.94], [6.234, 8.046, 12.126], [7.406, 5.892, 18.248]]}, "structure_after_r2SCAN": {"cell_angstrom": [10.5, 10.5, 29.0], "elements": "O O Si O O O O Si Si O O Si O O O Si O O Si Si Si O O Si O O O Si O O Si Si O O O O O Si Si O O O Si Si O O Si O O Si O O O O O O O O O Si O Si Si O O O O Si Si O O Si Hf O O O Hf Hf O O O Hf O Hf O Hf Hf O O Hf Hf O O O O Hf O O O O Hf Hf O Hf Hf O O O O O O O O O Hf Hf Hf Hf O O O O O Hf O O Hf O O O O Hf O O O Hf Hf O O O Hf O O O O O O Eu Rb O Rb Eu O Eu O Eu O O O Eu O Eu", "tags": "100010111010110001101101111100110011101101010001000101011110010100001000112212121111212222222122211212122112112211121222122111111112122211221221111111111111111111", "positions_angstrom": [[1.537, 2.322, 12.664], [0.514, 7.755, 7.891], [7.578, 5.099, 5.93], [5.448, 2.96, 7.284], [10.104, 0.69, 11.603], [6.96, 9.418, 5.712], [1.609, 7.502, 14.022], [1.281, 3.931, 13.026], [3.115, 0.269, 9.47], [1.35, 4.02, 5.345], [4.004, 6.569, 14.955], [0.034, 3.964, 6.33], [2.005, 0.836, 10.538], [3.594, 5.916, 11.083], [3.249, 5.728, 5.576], [6.077, 6.374, 8.183], [7.47, 6.648, 5.356], [10.5, 6.229, 10.047], [1.173, 0.882, 11.916], [3.808, 7.034, 6.34], [8.973, 3.256, 14.092], [10.421, 3.994, 13.9], [5.039, 7.69, 5.511], [2.769, 10.409, 16.709], [9.153, 6.22, 16.256], [3.356, 0.518, 18.132], [7.433, 2.022, 9.938], [4.84, 4.961, 10.646], [6.71, 7.757, 7.616], [0.316, 5.029, 7.521], [7.895, 0.722, 9.152], [8.896, 10.094, 11.662], [4.504, 6.445, 7.714], [2.979, 3.756, 7.417], [3.067, 1.203, 15.723], [4.284, 10.065, 10.299], [2.372, 4.747, 13.969], [4.164, 3.02, 8.241], [2.076, 8.473, 12.762], [7.789, 10.584, 12.793], [4.05, 3.232, 5.093], [2.119, 6.063, 9.114], [5.555, 2.891, 5.678], [2.442, 6.208, 14.764], [9.461, 0.794, 8.524], [3.743, 1.508, 8.649], [9.966, 0.881, 6.994], [8.102, 10.005, 10.235], [0.534, 10.145, 6.682], [2.902, 4.169, 5.825], [2.411, 9.718, 8.421], [5.886, 6.089, 9.791], [6.595, 4.036, 5.165], [5.642, 4.261, 11.83], [0.008, 2.388, 6.718], [9.052, 8.066, 18.092], [6.571, 6.177, 16.055], [1.273, 4.802, 11.662], [9.277, 8.639, 12.23], [0.559, 6.25, 8.532], [9.084, 4.483, 5.764], [7.988, 5.774, 15.266], [1.488, 8.949, 7.335], [4.451, 3.831, 9.579], [8.576, 0.774, 6.184], [6.12, 1.372, 5.502], [6.996, 5.216, 7.465], [7.029, 0.372, 6.438], [1.698, 6.096, 10.719], [2.605, 8.134, 6.449], [6.599, 0.377, 8.063], [6.583, 7.89, 5.992], [5.095, 7.675, 16.217], [6.228, 8.211, 18.096], [7.118, 5.902, 23.798], [2.2, 0.654, 21.992], [4.702, 4.21, 19.653], [3.31, 9.401, 22.274], [3.901, 7.102, 17.798], [9.976, 4.152, 21.793], [1.571, 10.052, 12.849], [7.656, 0.495, 14.999], [9.069, 1.845, 14.866], [10.139, 4.165, 19.601], [4.676, 2.404, 23.762], [2.097, 5.914, 18.251], [0.724, 0.65, 23.379], [4.73, 0.654, 21.798], [9.925, 2.403, 23.753], [3.313, 2.403, 22.283], [8.56, 5.901, 22.27], [9.923, 5.906, 23.749], [7.12, 9.397, 23.798], [3.601, 2.422, 20.136], [1.867, 2.402, 23.806], [5.975, 0.648, 23.383], [4.727, 4.151, 21.799], [4.028, 9.337, 20.114], [3.674, 8.691, 12.879], [7.446, 4.149, 21.991], [4.775, 7.494, 19.557], [5.974, 7.649, 23.376], [8.318, 3.139, 12.646], [5.974, 4.15, 23.384], [8.562, 2.401, 22.276], [8.724, 9.427, 20.16], [3.546, 4.284, 18.01], [2.197, 4.152, 21.992], [3.465, 5.967, 20.098], [1.236, 10.009, 16.707], [9.974, 7.65, 21.787], [7.446, 0.65, 21.988], [8.874, 5.938, 20.104], [5.875, 2.825, 18.844], [10.322, 0.566, 19.828], [0.722, 4.151, 23.381], [7.767, 9.649, 18.321], [3.31, 5.903, 22.276], [1.866, 5.904, 23.8], [9.978, 0.655, 21.791], [0.84, 5.854, 19.906], [4.724, 7.649, 21.792], [7.119, 2.398, 23.802], [7.702, 2.173, 18.454], [8.737, 2.336, 20.187], [0.783, 2.3, 19.553], [4.648, 0.692, 19.686], [9.176, 0.639, 18.192], [7.108, 0.749, 16.889], [8.697, 9.281, 15.177], [5.954, 5.798, 19.488], [0.722, 7.651, 23.373], [0.864, 9.458, 19.984], [2.193, 7.652, 21.981], [4.677, 9.399, 23.748], [8.56, 9.4, 22.268], [7.666, 8.366, 13.471], [6.085, 9.013, 14.845], [7.444, 7.651, 21.981], [1.868, 9.398, 23.798], [10.361, 7.744, 19.722], [9.926, 9.402, 23.744], [4.675, 5.904, 23.754], [5.969, 1.363, 14.076], [1.092, 7.613, 18.142], [6.555, 0.363, 19.37], [8.575, 3.946, 18.199], [4.653, 8.043, 10.954], [4.972, 3.808, 15.218], [8.088, 6.494, 13.843], [8.293, 5.556, 11.265], [4.333, 10.423, 14.244], [0.839, 4.314, 17.954], [10.575, 8.082, 16.227], [1.685, 6.163, 16.162], [2.186, 2.57, 17.85], [7.972, 4.164, 15.038], [3.784, 9.262, 16.115], [1.788, 7.633, 11.399], [6.582, 2.206, 11.922], [6.412, 8.049, 12.057], [7.775, 6.125, 18.19]]}, "run_times": ["melt and quench of 2 cells with the learned potential PET-MAD, 64 runs (162 atoms): 2,958 to 5,435 s each on 4 vCPUs (AMD EPYC, Intel Xeon).", "r²SCAN relaxation in VASP, 127 runs (162 atoms): 1,085 to 6,194 s each on 16 vCPUs (AMD EPYC, Intel Xeon).", "HSE06 single point in VASP, 4 runs (162 atoms): 1,265 to 1,934 s each on 16 vCPUs (AMD EPYC, Intel Xeon)."]}